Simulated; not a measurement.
{"formula": "Co2IrPt", "space_group": "R-3m", "property": "relaxed structure and formation energy", "method": {"name": "r²SCAN", "program": "dft", "known_error": "On magnetic metals in our tests, it missed measured formation enthalpies by 0.08 eV per atom and volumes by 2% on average. Its competing phases and elements may have used any of our builds. Put on one zero, their energies agreed within 0.13 meV per atom in nine of ten, but about one magnetic run in fifty ended in another state."}, "notes": ["A learned potential took the relaxation's first steps, and DFT finished it. No distortion of lower symmetry was looked for, except any that an order of spins or orbitals brings, so the crystal may be unstable against one.", "The values with spin–orbit coupling rest on a further run, with no atom moved and the spins started along c. All the others leave it out.", "The hull is built from a list of measured and predicted phases of these elements, in the same method. Most of those were relaxed by a learned potential and then loosely by DFT, which in a few left the potential's cell as it was.", "In our tests the cohesive energies of 22 transition metals missed by 0.4 eV per atom on average, and a compound carries its elements' errors in proportion.", "The states at the Fermi level are averaged over about 0.1 eV.", "The formation energy is relative to ferromagnetic fcc Co (lower in r²SCAN than its usual form), fcc Ir and fcc Pt.", "Our list of phases has no other structure of this formula, so none was compared.", "r²SCAN puts the magnetic metals Cr, Fe and Co too low in energy beside many of their compounds, so one that has been made can seem unstable, most of all where that element is among its competing phases. In our tests, the formation energies of CoSb, Co₂P, Zr₂Co, HfCo₂, FeGe, FeSi and Cr₃Si lay about 0.1 to 0.2 eV per atom above measured ones, but those of Pt's alloys with Cr or Fe (CrPt₃, FePt, FePt₃ and Fe₃Pt) lay about as far below.", "r²SCAN can give a metal moments that are too large, or that the real one lacks, and can choose the wrong order."], "caution": "Some of these results are doubtful; see the notes after them.", "values": {"formation_energy_eV_per_atom": 0.004, "energy_above_hull_meV_per_atom": 97, "cohesive_energy_eV_per_atom": 5.56, "band_gap_eV": 0.0, "states_at_fermi_level_per_eV_per_atom": 1.01, "unenhanced_sommerfeld_coefficient_mJ_per_K2_per_mol_of_atoms": 2.39, "density_g_per_cm3": 15.96, "volume_Å3_per_atom": 13.14, "magnetic_order": "ferromagnetic", "kind_of_order_is_decided_in_this_method": false, "net_moment_μB_per_formula_unit": 4.86, "formation_energy_with_spin_orbit_eV_per_atom": 0.002, "band_gap_with_spin_orbit_eV": 0.0, "states_at_fermi_level_with_spin_orbit_per_eV_per_atom": 1.02, "dimensions_of_bonding": 3, "is_polar": false, "nearest_neighbours_Å": {"Co–Ir": 2.6, "Co–Pt": 2.65}, "neighbours": {"Co": "3 Ir at 2.60 Å, 3 Pt at 2.65 Å and 6 Co at 2.67 Å [cuboctahedron]", "Ir": "6 Co at 2.60 Å and 6 Ir at 2.67 Å [cuboctahedron]", "Pt": "6 Co at 2.65 Å and 6 Pt at 2.67 Å [cuboctahedron]"}, "lowest_mixture_of_other_formulas": [{"formula": "Co3Pt", "space_group": "P6_3/mmc", "share_of_atoms": 0.6, "formation_energy_eV_per_atom": -0.117, "structure_is_from": "the Materials Project"}, {"formula": "Ir", "share_of_atoms": 0.25}, {"formula": "CoPt2", "space_group": "I4/mmm", "share_of_atoms": 0.15, "formation_energy_eV_per_atom": -0.152, "structure_is_from": "Alexandria"}], "energy_above_that_mixture_meV_per_atom": 97}, "structure": {"cell": {"a": 2.669, "c": 25.549}, "sites": [["Co", "6c", 0, 0, 0.2512], ["Ir", "3a", 0, 0, 0], ["Pt", "3b", 0, 0, 0.5]], "relaxed_in": "r²SCAN", "before_relaxation": {"source": "a calculated one from the Alexandria database", "space_group": "R-3m", "cell": {"a": 2.69, "c": 25.607}, "sites": [["Co", "6c", 0, 0, 0.2515], ["Ir", "3a", 0, 0, 0], ["Pt", "3b", 0, 0, 0.5]]}}, "notes_on_the_results": {"notes": ["The magnetic order is undecided, since the lowest states are too close to rank with confidence."]}, "run_times": {"relaxation_and_ground_state": ["The learned potential PET-OMat, first guess at the structure, which DFT may not use (4 atoms): 9 s on 4 vCPUs (Intel Xeon).", "r²SCAN single point, 9 runs: from 9 s (4 atoms, 196 k-points, spin-polarised) to 30 s (8 atoms, 392 k-points, spin-polarised, light settings) on 4 vCPUs (Intel Xeon), summing to 2.2 min.", "r²SCAN single point, 7 runs (spin-polarised): from 13 s (8 atoms, 392 k-points, light settings) to 68 s (16 atoms, 200 k-points, light settings) on 16 vCPUs (Intel Xeon), summing to 3.9 min.", "r²SCAN relaxation, 2 runs (4 atoms, 784 k-points, spin-polarised): 25 s (5 steps) and 37 s (6 steps) on 4 vCPUs (Intel Xeon).", "r²SCAN relaxation, 6 runs (spin-polarised): from 23 s (8 atoms, 336 k-points, 7 steps) to 49 s (8 atoms, 2,700 k-points, 4 steps) on 16 vCPUs (Intel Xeon), summing to 3.4 min.", "r²SCAN single point with band energies (4 atoms, 5,400 k-points, bands at 438 k-points, spin-polarised): 28 s on 16 vCPUs (Intel Xeon).", "r²SCAN single point with density of states (4 atoms, 2,646 k-points, spin-polarised): 14 s on 16 vCPUs (Intel Xeon).", "r²SCAN+SOC single point with density of states (4 atoms, 2,646 k-points): 43 s on 16 vCPUs (Intel Xeon).", "Together these used 2.5 vCPU-hours."]}}